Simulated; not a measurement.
{"formula": "Li4Mo5O17", "space_group": "P-1", "property": "Bader charges", "method": {"name": "r²SCAN, with Bader's analysis of the density", "program": "our DFT code", "known_error": "In our tests on over 100 crystals, our DFT code's and VASP's mean charges of an element differed by 0.01 e in the median, and by about 0.3 e at most, in perchlorates, where our DFT code's match a calculation with all the electrons."}, "notes": ["Sites are numbered by element in the order of the structure's list, and are given only where an element's atoms differ by 0.05 e or more.", "A Bader charge is not an oxidation state: in a salt it's usually smaller, and in an alloy it also counts how the atoms share the space.", "Our own script averages the atoms' charges, and gives any maximum of the density on a bond between two like atoms of a non-metal or metalloid to those atoms.", "The remaining notes are on the crystal's structure and ground state.", "In a wide-gap oxide of Ti, V, Nb, Ta, Mo or W, the gap in r²SCAN is typically 0 to 15% below the measured edge of absorption, by our tests."], "structure": {"cell": {"a": 6.814, "b": 9.474, "c": 10.816, "alpha": 73.41, "beta": 88.6, "gamma": 68.86}, "sites": [["Li", "2i", 0.0252, 0.2274, 0.0475], ["Li", "2i", 0.1932, 0.5969, 0.3121], ["Li", "2i", 0.1996, 0.717, 0.5663], ["Li", "2i", 0.2526, 0.0548, 0.3575], ["Mo", "2i", 0.1491, 0.0591, 0.6638], ["Mo", "2i", 0.2569, 0.4593, 0.8519], ["Mo", "2i", 0.3593, 0.8804, 0.0255], ["Mo", "2i", 0.3878, 0.3053, 0.6093], ["Mo", "2i", 0.4764, 0.2917, 0.2035], ["O", "2i", 0.0425, 0.4139, 0.9029], ["O", "2i", 0.055, -0.0021, 0.2727], ["O", "2i", 0.0871, 0.1185, 0.4959], ["O", "2i", 0.099, 0.2455, 0.6928], ["O", "2i", 0.1368, 0.8402, 0.0619], ["O", "2i", 0.2086, 0.6496, 0.8656], ["O", "2i", 0.2322, 0.4991, 0.6735], ["O", "2i", 0.247, 0.4004, 0.4606], ["O", "2i", 0.2516, 0.2519, 0.2371], ["O", "2i", 0.3082, 0.0715, 0.0352], ["O", "2i", 0.3408, 0.918, 0.8429], ["O", "2i", 0.3418, 0.8282, 0.6508], ["O", "2i", 0.3679, 0.6745, 0.4149], ["O", "2i", 0.4173, 0.4865, 0.2079], ["O", "2i", 0.4462, 0.3367, 0.0119], ["O", "2i", 0.4557, 0.097, 0.6265], ["O", "2i", 0.458, 0.246, 0.8229]], "relaxed_in": "r²SCAN", "starting_structure": "a calculated one from the Materials Project"}, "values": {"mean_charges_e": {"Li": 0.92, "Mo": 2.8, "O": -1.04}, "charges_of_unlike_sites_e": {"O1": -0.91, "O2": -0.97, "O3": -1.05, "O4": -1.07, "O5": -0.91, "O6": -1.03, "O7": -1.12, "O8": -0.92, "O9": -0.94, "O10": -1.02, "O11": -1.15, "O12": -1.11, "O13": -1.05, "O14": -1.02, "O15": -1.16, "O16": -1.1, "O17": -1.14}, "mean_basin_volumes_Å3": {"Li": 3.3, "Mo": 9.1, "O": 14.8}}, "ground_state": {"method": "r²SCAN", "program": "our DFT code", "energy_above_hull_meV_per_atom": 2, "magnetic_order": "none"}, "run_times": {"this_property": ["Our DFT code, r²SCAN single point with Bader charges (52 atoms, 72 k-points): 47 s on 16 vCPUs (AMD EPYC)."]}}